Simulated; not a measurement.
{"formula": "FePd8", "space_group": "I4/mmm", "property": "Bader charges", "method": {"name": "r²SCAN, with Bader's analysis of the density", "program": "our DFT code", "known_error": "In our tests on over 100 crystals, our DFT code's and VASP's mean charges of an element differed by 0.01 e in the median, and by about 0.3 e at most, in perchlorates, where our DFT code's match a calculation with all the electrons."}, "notes": ["A Bader charge is not an oxidation state: in a salt it's usually smaller, and in an alloy it also counts how the atoms share the space.", "Our own script averages the atoms' charges, and gives any maximum of the density on a bond between two like atoms of a non-metal or metalloid to those atoms.", "Electrons between the atoms, as in an electride, count as an atom's unless the density has a maximum there.", "The remaining notes are on the crystal's structure and ground state.", "r²SCAN can give a metal moments that are too large, or that the real one lacks, and can choose the wrong order."], "values": {"mean_charges_e": {"Fe": 0.9, "Pd": -0.11}, "mean_basin_volumes_Å3": {"Fe": 10.5, "Pd": 15.2}}, "structure": {"cell": {"a": 8.248, "c": 3.885}, "sites": [["Fe", "2a", 0, 0, 0], ["Pd", "8h", 0.337, 0.337, 0], ["Pd", "8i", 0.3293, 0, 0]], "relaxed_in": "r²SCAN", "starting_structure": "a calculated one from the Open Quantum Materials Database"}, "ground_state": {"method": "r²SCAN", "program": "our DFT code", "energy_above_hull_meV_per_atom": 0, "magnetic_order": "ferromagnetic"}, "run_times": {"this_property": ["Our DFT code, r²SCAN single point with Bader charges (9 atoms, 648 k-points, spin-polarised): 78 s on 4 vCPUs (AMD EPYC)."]}}